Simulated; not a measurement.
{"material": "amorphous C₈₈H₁₂ at 3.036 g/cm³", "nominal_atomic_percent": {"C": 88.0, "H": 12.0}, "how_its_cells_were_made": "Learned potentials (NEPs) cooled 6 melts of about 108 atoms (starting temperature 4000 K) at 8.8 K/ps, at the stated density. Of several coolings of each, the amorphous one of lowest energy was annealed by the learned potential PET-MAD. The amorphous ones were 3 from NEP89. VASP, in r²SCAN+rVV10 without spin, then relaxed each glass's atoms at 0 K. Springs hindered gas molecules from forming while it was hot. The density is an input. So fast a quench leaves far more dangling bonds than a real film has, and the composition may really crystallise or unmix.", "cell": "Number 1 of 3. One cell's values scatter about the glass's.", "atoms_in_the_cell": {"C": 94, "H": 12}, "structure": {"method": "A learned potential's quench, last relaxed in r²SCAN+rVV10 by our DFT code.", "cubic_cell_side_angstrom": 8.546, "positions_angstrom": {"C": [[0.72, 2.36, 8.1], [3.17, 4.01, 1.43], [1.7, 7.38, 3.81], [5.5, 8.02, 8.51], [5.62, 3.17, 5.09], [5.28, 1.29, 3.4], [0.86, 8.29, 1.75], [1.17, 5.96, 3.96], [0.38, 7.1, 8.16], [8.53, 7.3, 6.66], [6.41, 4.98, 2.86], [1.09, 1.15, 2.26], [7.44, 1.12, 2.78], [1.83, 0.32, 6.57], [1.03, 2.72, 4.21], [3.62, 6.46, 6.79], [6.77, 3.89, 2.02], [7.4, 5.52, 3.74], [6.9, 6.64, 4.73], [7.39, 2.05, 3.98], [2.19, 3.46, 3.53], [5.72, 3.18, 1.56], [0.49, 5.31, 5.29], [4.08, 2.0, 2.86], [4.34, 1.59, 0.43], [1.91, 0.39, 8.1], [4.41, 3.34, 2.14], [0.61, 8.28, 5.93], [5.72, 7.05, 7.62], [5.79, 1.83, 0.97], [6.08, 0.88, 2.14], [5.64, 6.15, 5.38], [8.35, 1.77, 1.84], [0.05, 6.07, 2.97], [2.32, 1.56, 5.9], [2.12, 1.87, 1.48], [0.7, 4.01, 1.49], [3.33, 2.52, 4.04], [5.51, 0.13, 4.44], [5.88, 8.01, 1.41], [6.8, 2.99, 7.82], [8.16, 3.29, 2.18], [4.88, 8.48, 5.76], [6.86, 1.66, 8.44], [2.85, 5.62, 5.92], [2.41, 5.05, 3.56], [4.39, 0.36, 8.12], [4.51, 7.47, 2.06], [3.15, 8.15, 0.02], [7.62, 3.32, 6.7], [2.66, 1.28, 4.47], [6.02, 2.31, 4.17], [4.95, 7.1, 6.33], [8.23, 7.49, 2.45], [7.85, 8.41, 3.49], [7.13, 7.11, 1.53], [2.02, 3.3, 1.98], [5.14, 5.46, 3.04], [4.15, 3.03, 5.38], [4.68, 5.73, 4.35], [4.33, 5.98, 1.93], [0.49, 5.54, 1.66], [2.04, 1.82, 8.49], [8.02, 6.27, 0.6], [1.86, 6.16, 1.43], [6.53, 5.33, 6.24], [0.31, 2.58, 6.66], [6.85, 4.01, 5.65], [0.61, 3.81, 8.54], [1.33, 1.23, 3.79], [0.64, 8.48, 4.35], [4.42, 0.81, 6.68], [6.27, 5.75, 7.63], [7.88, 6.24, 5.87], [3.15, 3.99, 8.41], [7.93, 4.41, 4.59], [8.29, 1.39, 0.34], [3.45, 1.23, 1.71], [1.79, 6.19, 8.43], [3.35, 2.51, 8.03], [1.72, 4.72, 7.87], [1.66, 5.01, 6.31], [1.21, 2.54, 5.69], [6.69, 7.98, 4.25], [2.96, 5.36, 2.06], [2.02, 7.52, 2.16], [0.63, 8.48, 0.26], [3.65, 2.07, 6.52], [3.29, 8.22, 1.58], [7.25, 5.32, 8.4], [8.28, 3.21, 3.74], [3.36, 5.54, 4.59], [7.8, 4.08, 8.06], [3.0, 6.85, 7.93]], "H": [[3.31, 0.43, 4.35], [4.74, 5.66, 0.97], [4.54, 7.68, 3.12], [5.81, 3.42, 7.76], [6.57, 0.94, 7.68], [3.71, 3.96, 5.68], [2.57, 8.13, 6.28], [4.56, 3.99, 2.99], [6.66, 6.28, 2.01], [3.99, 4.58, 8.04], [2.61, 7.51, 4.36], [7.73, 1.54, 4.88]]}}, "density": {"method": "It's an input.", "g_per_cm3": 3.04}, "pressure": {"method": "The static pressure at that density, in r²SCAN+rVV10 by our DFT code.", "known_error": "It was within 1.5 GPa of VASP's in 19 films. It depends on the quench, and isn't a prediction of a deposited film's stress.", "caution": "Some of these results are doubtful; see the notes after them.", "gpa": 15.7, "notes_on_the_results": {"caution": ["At this density the quenched network is strongly compressed, so the values below aren't those of a film that is free of stress."]}}, "thermal_conductivity": {"method": "Calculated by the harmonic theory of Allen and Feldman, in r²SCAN+rVV10 without spin, by our plane-wave PAW DFT code. That relaxed the cell's atoms again at its volume, to 0.003 eV/Å, and found its force constants by perturbation theory, at 500 eV and the k-point (¼, ¼, ¼). They were interpolated to 4×4×4 wavevectors, with the long-ranged forces of the Born charges. A mode's diffusivity sums its couplings to the others by the heat flux, and we gave that sum's delta function a Gaussian's standard deviation of 3.2 meV, which is four spacings of the lower half of the modes. The modes have Bose–Einstein statistics, and the structure is frozen at every temperature. Anharmonicity, the long free paths of sound waves, any electrons' heat and a film's interfaces are left out.", "known_error": "It failed its check, and can read far too low. For 17 films of silicon nitride, silicon and carbon at room temperature, it gave a median 0.7 of the measured value, and 0.4 to 1.0 for eight in ten. It told them apart no better than one constant does. Hydrogenated silicon came out at a third of the measured value, and a bulk diamond-like carbon at under a tenth. Three carbon films read 0.8 to 1.5 at room temperature, and 0.4 to 0.9 at 100 K.", "cautions": ["Some of these results are doubtful; see the notes after them."], "at_300_k_w_per_m_k": 2.25, "along_x_y_and_z_at_300_k_w_per_m_k": [2.23, 2.15, 2.38], "by_temperature_w_per_m_k": {"100 K": 0.446, "150 K": 0.903, "200 K": 1.39, "250 K": 1.85, "300 K": 2.25, "400 K": 2.88, "500 K": 3.31, "600 K": 3.6}, "notes_on_the_results": {"cautions": ["In this cell, halving or doubling the Gaussian changes the value at 300 K by 18%.", "In this cell, halving or doubling the Gaussian changes the value at 100 K by 54%."]}}, "dielectric_response": {"method": "Perturbation theory in r²SCAN+rVV10 by our DFT code, on a shifted 2×2×2 mesh, with the ions' part from the harmonic modes at Γ. One soft mode can dominate that part in a cell.", "known_error": "These weren't checked against measurements, and defect levels in a quenched cell's gap can inflate them. In 16 cells the electronic constant was a median 7% above that of a method in VASP, and the static one 11%.", "electronic_dielectric_constant": 7.44, "static_dielectric_constant": 7.69, "mean_born_charges_e": {"C": -0.01, "H": 0.04}}, "notes_on_the_results": {"remarks": ["3 of the 6 melts ended with crystallites or stacked layers, and are left out."]}, "run_times": ["r²SCAN+rVV10 relaxation, perturbation theory with a field and Allen–Feldman sums in our DFT code (106 atoms): 355 s on 16 vCPUs (AMD EPYC)."]}